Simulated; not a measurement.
{"material": "Yb on β-Ga₂O₃(100)", "family": "contacts to zinc oxide and gallium oxide", "design": {"semiconductor": "beta-Ga2O3", "face": "(100)", "contact": "Yb"}, "name": "Yb on β-Ga₂O₃(100)", "semiconductor": "beta-Ga2O3", "semiconductor_face": "(100)", "contact": "Yb", "contact_structure": "fcc", "contact_space_group": "Fm-3m", "spin": "none, so any magnetic order is left out", "terminating_element": null, "segregated_element": null, "method": "Periodic cells of alternating semiconductor and contact, each with two interfaces and its own orientation of the contact, which takes the strain. The learned potential PET-MAD chose each cell's endings and arrangement. The DFT code then relaxed all but the semiconductor's middle in r²SCAN (PAW, 480 eV). A barrier joins r²SCAN's Fermi level to the bulk's HSE06 band edges through the electrostatic potential in that middle. It and the interface energy are means of the cell's two interfaces. The interface energy is against the bulk semiconductor and the strained contact, whose strain energy is r²SCAN's, at the chemical potentials given, which are in the middle of any range that is left free, and against the pure element for any added atoms. What any stress in that crystal adds to their difference is taken out. The comparison with measurements doesn't test that strain energy. The interface energy with no reservoir has each cell at the potentials that favour it least, of those that the two crystals allow. A relaxation has settled once its forces are under 0.12 eV/Å and the next step promises under 0.03 eV, or once they are under 0.35 eV/Å and two steps have gained under 0.03 eV.", "check_against_measurements": {"summary": "This method failed its comparison with measurements on such contacts. Against published electron barriers of 28 contacts on ZnO and β-Ga₂O₃, it was 0.57 eV off (root mean square), and 0.28 eV too low on average. The difference between two contacts was 0.75 eV off, which is worse than the 0.25 eV of predicting none, as it makes barriers vary with the metal far more than measured ones do. Compounds and interface energies are unchecked. That comparison came before the search was made to favour stoichiometric faces, and a rerun of most of its cases was still worse than predicting none. The calculated gaps of ZnO and β-Ga₂O₃ are only 2.50 and 4.19 eV, against a measured 3.35 (as quoted in Allen's thesis, University of Canterbury, 2008) and 4.88 (as quoted by Mock et al., Physical Review B 96, 245205, 2017), so hole barriers are probably too low. So these values are this method's, and aren't known to be a real contact's.", "properties": {}}, "notes": ["every interface is clean and at 0 K; the search lets the outer 3 to 4 Å of each crystal mix, which for a reactive metal can take up most or all of the contact, as that may be only 11 Å thick", "the search is short and can miss the lowest arrangement, and the barriers have no image lowering or band bending", "the k-mesh is shifted to leave out the zone's centre, so states at a band's very edge aren't sampled; a negative barrier means that the Fermi level lies in the band, and its size is rough", "in choosing the cells, any more or less O than a stoichiometric face has was priced at whichever end of the semiconductor's range of chemical potentials favours it least"], "caution": "Some of these results are doubtful; see the notes after them.", "electron_barrier_eV": 0.13, "hole_barrier_eV": 4.06, "hse06_band_gap_eV": 4.19, "interface_energy_J_per_m2": -8.21, "interface_energy_with_no_reservoir_J_per_m2": -4.85, "values_are": "means over the cells", "cells_without_a_result": 0, "barrier_standard_error_eV": 0.27, "barrier_standard_error_is": "from the 0.27 eV by which such a contact's cells usually scatter", "chemical_potentials_against_the_elements_eV": {"Ga": -2.61, "O": -1.74, "Yb": 0.0}, "cells": [{"contact_face": "(111)", "contact_strains_percent": [5.3, -4.6], "area_angstrom2": 35.3, "formula": "Ga29O52Yb14", "electron_barrier_eV": 0.13, "hole_barrier_eV": 4.06, "interface_energy_J_per_m2": -8.21, "rough_electron_barriers_at_the_semiconductors_upper_and_lower_faces_from_the_field_in_its_middle_eV": [-0.04, 0.29], "k_mesh": [6, 6, 1], "largest_force_eV_per_angstrom": 0.142, "relaxation_settled": true, "thickest_mixed_layer_angstrom": 3.6, "contact_atoms": 14, "contact_atoms_over_3.6_angstrom_from_the_semiconductors": 2, "structure_from_the_learned_potential": {"lattice_angstrom": [[-6.077, 0.0, 0.0], [-3.038, -5.808, 0.0], [-1.468, -1.007, 35.94]], "species": ["O", "O", "O", "O", "Yb", "Ga", "Yb", "O", "O", "O", "O", "O", "Ga", "Ga", "Ga", "Ga", "O", "O", "O", "O", "Ga", "Ga", "Ga", "Ga", "O", "O", "O", "O", "O", "O", "O", "O", "Ga", "Ga", "Ga", "Ga", "O", "O", "O", "O", "Ga", "Ga", "Ga", "Ga", "O", "O", "O", "O", "O", "O", "O", "O", "Ga", "Ga", "Ga", "Ga", "O", "O", "O", "O", "Ga", "Ga", "Ga", "Ga", "O", "O", "O", "O", "O", "O", "O", "O", "Ga", "Ga", "Ga", "Ga", "O", "O", "O", "O", "Yb", "Yb", "Yb", "O", "O", "O", "Yb", "Yb", "Yb", "Yb", "Yb", "Yb", "Yb", "Yb", "Yb"], "cartesian_positions_angstrom": [[-8.211, -4.053, -17.485], [-4.923, -2.286, -15.771], [-2.146, -0.422, -15.329], [-8.654, -5.461, -14.083], [-4.974, -1.962, -13.503], [-7.61, -3.967, -13.44], [-1.785, -0.089, -13.08], [-2.893, -2.721, -12.947], [-4.615, -4.262, -11.136], [-7.589, -4.224, -11.122], [-4.619, -1.591, -11.106], [-1.42, -1.507, -11.05], [-3.034, -2.876, -11.004], [-6.104, -2.951, -10.738], [-7.606, -5.818, -10.085], [-4.539, -5.774, -9.945], [-6.109, -5.746, -9.042], [-3.045, -2.901, -9.042], [-2.998, -5.732, -9.008], [-6.077, -2.923, -8.894], [-1.564, -2.895, -7.884], [-4.519, -2.885, -7.878], [-3.046, -0.046, -7.044], [-6.07, -0.07, -7.032], [-1.532, -1.258, -7.088], [-4.545, -1.272, -7.041], [-4.546, -4.472, -6.937], [-7.605, -4.466, -6.918], [-3.042, -5.663, -5.088], [-6.072, -5.656, -5.09], [-3.038, -3.038, -4.931], [-6.076, -3.038, -4.931], [-7.596, -4.247, -4.864], [-4.557, -4.247, -4.864], [-6.076, -1.428, -4.054], [-3.038, -1.428, -4.054], [-4.557, -1.385, -3.02], [-1.519, -1.385, -3.02], [-7.596, -4.382, -2.931], [-4.557, -4.382, -2.931], [-6.076, -4.339, -1.897], [-3.038, -4.339, -1.897], [-4.557, -1.52, -1.087], [-1.519, -1.52, -1.087], [-3.038, -2.729, -1.02], [-6.076, -2.729, -1.02], [-3.038, -0.118, -0.913], [-6.076, -0.118, -0.913], [-4.557, -1.303, 0.913], [-1.519, -1.303, 0.913], [-7.596, -4.5, 1.02], [-4.557, -4.5, 1.02], [-6.076, -5.709, 1.087], [-3.038, -5.709, 1.087], [-4.557, -2.89, 1.897], [-1.519, -2.89, 1.897], [-3.038, -2.847, 2.931], [-6.076, -2.847, 2.931], [-3.038, -0.036, 3.02], [-6.076, -0.036, 3.02], [-4.557, -5.802, 4.054], [-7.596, -5.802, 4.054], [-3.038, -2.982, 4.864], [-6.076, -2.982, 4.864], [-7.596, -4.192, 4.931], [-4.557, -4.192, 4.931], [-1.506, -1.583, 5.074], [-4.571, -1.585, 5.065], [-3.048, -2.743, 6.858], [-6.066, -2.819, 6.88], [-6.067, -0.182, 6.963], [-3.047, -0.273, 6.934], [-1.493, -1.417, 7.141], [-4.588, -1.424, 7.142], [-6.086, -4.477, 7.66], [-3.045, -4.33, 7.665], [-4.564, -4.416, 8.824], [-7.602, -4.362, 8.827], [-1.36, -1.526, 9.039], [-4.7, -1.527, 9.086], [-2.989, -5.704, 10.126], [-6.029, -3.128, 10.155], [-3.014, -1.512, 10.474], [-7.099, -5.475, 11.839], [-4.065, -3.346, 11.851], [-0.991, -1.513, 11.924], [-5.051, -1.511, 13.279], [-1.999, -3.528, 13.105], [-5.029, -5.298, 13.118], [-4.981, -3.515, 16.649], [-2.041, -5.342, 16.507], [-1.975, -1.462, 16.25], [-5.53, -5.368, 19.791], [0.402, -1.162, 19.68], [-2.575, -3.242, 19.586]]}, "structure_relaxed_in_r2scan": {"lattice_angstrom": [[-6.077, 0.0, 0.0], [-3.038, -5.808, 0.0], [-1.048, -1.842, 35.449]], "species": ["O", "O", "O", "O", "Yb", "Ga", "Yb", "O", "O", "O", "O", "O", "Ga", "Ga", "Ga", "Ga", "O", "O", "O", "O", "Ga", "Ga", "Ga", "Ga", "O", "O", "O", "O", "O", "O", "O", "O", "Ga", "Ga", "Ga", "Ga", "O", "O", "O", "O", "Ga", "Ga", "Ga", "Ga", "O", "O", "O", "O", "O", "O", "O", "O", "Ga", "Ga", "Ga", "Ga", "O", "O", "O", "O", "Ga", "Ga", "Ga", "Ga", "O", "O", "O", "O", "O", "O", "O", "O", "Ga", "Ga", "Ga", "Ga", "O", "O", "O", "O", "Yb", "Yb", "Yb", "O", "O", "O", "Yb", "Yb", "Yb", "Yb", "Yb", "Yb", "Yb", "Yb", "Yb"], "cartesian_positions_angstrom": [[-7.7, -3.48, -16.779], [-4.599, -1.615, -15.679], [-1.519, 0.475, -15.257], [-7.662, -5.214, -13.756], [-4.628, -1.632, -13.379], [-7.194, -3.288, -13.424], [-0.778, 0.743, -13.129], [-2.986, -2.985, -12.925], [-4.525, -4.27, -11.008], [-7.664, -4.211, -10.88], [-4.54, -1.544, -11.029], [-1.526, -1.496, -11.016], [-3.002, -2.849, -10.875], [-6.113, -2.967, -10.914], [-7.612, -5.807, -9.97], [-4.568, -5.806, -9.937], [-6.096, -5.764, -8.935], [-3.053, -2.887, -8.92], [-3.044, -5.785, -8.925], [-6.067, -2.911, -8.944], [-1.516, -2.895, -7.894], [-4.565, -2.884, -7.87], [-3.042, -0.086, -7.012], [-6.081, -0.085, -7.008], [-1.522, -1.299, -6.966], [-4.562, -1.292, -6.944], [-4.562, -4.47, -6.876], [-7.6, -4.468, -6.877], [-3.035, -5.648, -5.027], [-6.073, -5.649, -5.027], [-3.038, -3.038, -4.931], [-6.076, -3.038, -4.931], [-7.596, -4.247, -4.864], [-4.557, -4.247, -4.864], [-6.076, -1.428, -4.054], [-3.038, -1.428, -4.054], [-4.557, -1.385, -3.02], [-1.519, -1.385, -3.02], [-7.596, -4.382, -2.931], [-4.557, -4.382, -2.931], [-6.076, -4.339, -1.897], [-3.038, -4.339, -1.897], [-4.557, -1.52, -1.087], [-1.519, -1.52, -1.087], [-3.038, -2.729, -1.02], [-6.076, -2.729, -1.02], [-3.038, -0.118, -0.913], [-6.076, -0.118, -0.913], [-4.557, -1.303, 0.913], [-1.519, -1.303, 0.913], [-7.596, -4.5, 1.02], [-4.557, -4.5, 1.02], [-6.076, -5.709, 1.087], [-3.038, -5.709, 1.087], [-4.557, -2.89, 1.897], [-1.519, -2.89, 1.897], [-3.038, -2.847, 2.931], [-6.076, -2.847, 2.931], [-3.038, -0.036, 3.02], [-6.076, -0.036, 3.02], [-4.557, -5.802, 4.054], [-7.596, -5.802, 4.054], [-3.038, -2.982, 4.864], [-6.076, -2.982, 4.864], [-7.596, -4.192, 4.931], [-4.557, -4.192, 4.931], [-1.505, -1.588, 5.053], [-4.572, -1.59, 5.043], [-3.04, -2.744, 6.843], [-6.059, -2.818, 6.868], [-6.064, -0.172, 6.966], [-3.04, -0.26, 6.909], [-1.492, -1.412, 7.136], [-4.58, -1.416, 7.129], [-6.054, -4.478, 7.688], [-3.015, -4.316, 7.699], [-4.54, -4.393, 8.829], [-7.571, -4.374, 8.825], [-1.414, -1.523, 9.034], [-4.706, -1.521, 9.07], [-3.024, -5.782, 10.063], [-6.066, -3.046, 10.106], [-3.06, -1.512, 10.469], [-7.094, -5.532, 11.768], [-4.061, -3.253, 11.804], [-0.929, -1.451, 11.777], [-5.106, -1.463, 13.056], [-2.013, -3.583, 12.885], [-5.05, -5.225, 12.81], [-5.404, -3.435, 16.092], [-2.286, -5.394, 16.502], [-2.319, -1.483, 15.891], [-4.843, -5.384, 19.063], [1.294, -1.359, 19.648], [-1.756, -3.35, 19.31]]}}], "notes_on_the_results": {"notes": ["in cell 1 one or more of the contact's atoms have at least four O neighbours, as in their oxide, which the mixed layer's thickness can miss; the barrier is that of this reacted interface", "in cell 1 the two interfaces together hold much more O than the semiconductor's formula gives, as the search could add and remove atoms; a real contact with less O to draw on could have another barrier", "Yb's 4f shell is in the valence; the metal's lattice, and so the strain energy that the interface energy rests on, depends on how that shell is treated", "a thin film of so reactive a metal may not keep the strain whose energy is taken out of the interface energy, and that strain energy is worth about 0.05 J/m², or under 1% of the interface energy", "at electron barriers under 0.31 eV the Fermi level is inside r²SCAN's own conduction band, whose electrons may hold the barrier up", "in its cell the two crystals have mixed, so the interface isn't abrupt: the barrier there is that of the mixed layer found, and not of the contact's own crystal and face, and the interface energy includes the heat of that reaction, as far as this thin cell and short search let it go", "the search could add or remove atoms at the chemical potentials given, as if from a reservoir, and the interface energy includes what that gained; had the two crystals been their only source, with pure elements left over, the same cells would give −4.85 J/m², or less if those elements reacted in turn", "the learned potential has this contact's own cell up to 9% from r²SCAN's, so its choice of cells is less sure", "the valence edge is the highest level on the k-mesh, without spin–orbit coupling, so the gap and the hole barrier may be a little over this method's converged values"]}, "run_times": ["structure search with the learned potential PET-MAD, 2 runs (95 to 214 atoms): 561 to 878 s each on 16 vCPUs (AMD EPYC).", "r²SCAN relaxation (95 atoms): 2,766 s on 16 vCPUs (AMD EPYC).", "r²SCAN single point (95 atoms): 607 s on 16 vCPUs (AMD EPYC).", "r²SCAN relaxation of the bulk contact, strained and unstrained, in the DFT code (1 atoms): 19 s on 4 vCPUs (AMD EPYC)."]}